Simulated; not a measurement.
{"formula": "Zr6FeAl2", "space_group": "P-62m", "property": "orbital make-up of the electronic states", "method": {"name": "r²SCAN, with Löwdin's projections of the states", "program": "our DFT code", "known_error": "In our tests on 61 crystals, our DFT code and VASP agreed within 0.05 eV on a centre and 1 point on a share nine times in ten, but another choice of orbitals often changes a share by 10 to 60% of itself, and typically moves a centre by 0.1 eV, or by 0.3 for an early metal's d and 0.7 for a metal's p."}, "notes": ["Our DFT code projects the states on free atoms' orbitals, made orthogonal by Löwdin's method, and our own script averages over energy, so counts and shares are approximate.", "A shell's centre is the mean energy of the middle 80% of its filled states, over all its element's atoms, and its marks are the means around their 10% and 90% points. Its count includes its share of the bonds, so a formally empty shell has one too.", "Energies are from the Fermi level, and states are counted down to −12 eV, or −17 for Zr 4d and Al 3p. A shell may have gaps between its marks, so its centre is a mean and needn't be a level. Weight in a distant band can pull a mark far out, and the centre too.", "Densities of states are of both spins, and are converged to about 5%, except beside narrow peaks and in dips. Those at the Fermi level are averaged over about 0.1 eV, so beside a steep edge they take in its tail.", "The rest of the states lies in shells that aren't named, such as most elements' outer s, or in no orbital, as between the atoms. Most metals' empty p shells aren't projected on, so their neighbours' counts and shares take in part of that weight.", "The remaining notes are on the crystal's structure and ground state.", "r²SCAN puts the magnetic metals Cr, Fe and Co too low in energy beside many of their compounds, so one that has been made can seem unstable, most of all where that element is among its competing phases.", "A non-collinear magnetic order, of which none was calculated, may be lower.", "r²SCAN can give a metal moments that are too large, or that the real one lacks, and can choose the wrong order."], "values": {"filled_shells": {"Zr 4d": {"electrons_per_atom": 3.1, "centre_eV": -1.47, "lower_mark_eV": -3.4, "upper_mark_eV": -0.3}, "Fe 3d": {"electrons_per_atom": 6.9, "centre_eV": -1.97, "lower_mark_eV": -2.9, "upper_mark_eV": -0.8}, "Al 3p": {"electrons_per_atom": 2.4, "centre_eV": -1.95, "lower_mark_eV": -4.2, "upper_mark_eV": -0.5}}, "states_at_the_fermi_level_per_eV_per_atom": 0.98, "mean_states_per_eV_per_atom_in_ranges_from_the_fermi_level": {"−1.5 to 0 eV": 1.19, "−0.3 to 0 eV": 0.97, "0 to 0.3 eV": 0.99, "0 to 1.5 eV": 0.77}, "shares_at_the_fermi_level_percent": {"Zr 4d": 69, "Al 3p": 8, "Fe 3d": 8, "the rest": 15}, "states_at_the_fermi_level_per_eV_per_atom_of_its_element": {"Zr 4d": 1.02, "Fe 3d": 0.68, "Al 3p": 0.35}}, "structure": {"cell": {"a": 7.952, "c": 3.332}, "sites": [["Zr", "3f", 0.3975, 0, 0], ["Zr", "3g", 0.7493, 0, 0.5], ["Fe", "1a", 0, 0, 0], ["Al", "2d", "1/3", "2/3", 0.5]], "relaxed_in": "r²SCAN", "starting_structure": "a measured one from the Crystallography Open Database"}, "ground_state": {"method": "r²SCAN", "program": "our DFT code", "energy_above_hull_meV_per_atom": 40, "magnetic_order": "antiferromagnetic"}, "notes_on_the_results": {"notes": ["Within 1.5 eV of the Fermi level the density of states, per eV and atom and averaged over about 0.1 eV, is highest (1.73) at −1.05 eV. It stays above half of that from −1.38 to +0.33 eV. Within 1.5 eV of the Fermi level it is lowest (0.62) at +0.55 eV."]}, "run_times": {"this_property": ["Our DFT code, r²SCAN single point with density of states (18 atoms, 165 k-points, 900-point k-mesh for the density of states, spin-polarised): 2.7 min on 16 vCPUs (AMD EPYC)."]}}